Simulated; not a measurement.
{"formula": "AgHg2AsO4", "space_group": "Pbam", "property": "effective masses", "method": {"name": "r²SCAN without spin–orbit coupling or phonons, as the bare bands' conductivity masses, averaged over each edge's carriers at 300 K", "program": "The DFT code and BoltzTraP2 26.3.1", "known_error": "In our tests against HSE06 with spin–orbit coupling, r²SCAN's mean masses were 8% off for the electrons of 12 semiconductors and 13% off for the holes of nine, which were mostly too light."}, "notes": ["A carrier's mass is the harmonic mean over directions.", "The distance to the next band is the least at one k-point, among the states within 0.1 eV of the edge.", "Coordinates of k are in the reciprocal axes of the conventional cell.", "The remaining notes are on the crystal's structure and ground state.", "r²SCAN puts Cu's and Ag's filled d levels too high, so such a compound's gap is typically 0.8 to 1.5 eV too narrow, and can close."], "values": {"electron_mass_mₑ": 0.28, "electron_masses_by_direction_mₑ": {"along c": 0.17, "along b": 0.34, "along a": 0.48}, "electron_density_of_states_mass_mₑ": 0.3, "effective_density_of_conduction_states_at_300_K_per_cm3": 4e+18, "conduction_bottom_at": "zone-boundary point k = (0, 0, 0.5)", "distance_to_the_next_conduction_band_eV": 1.73, "hole_mass_mₑ": 0.84, "hole_masses_by_direction_mₑ": {"along c": 0.48, "along b": 1.1, "along a": 1.8}, "hole_density_of_states_mass_mₑ": 0.92, "effective_density_of_valence_states_at_300_K_per_cm3": 2.2e+19, "valence_top_at": "zone-boundary point k = (0, 0, 0.5)", "distance_to_the_next_valence_band_eV": 0.4}, "structure": {"cell": {"a": 8.778, "b": 9.621, "c": 6.3}, "sites": [["Ag", "4g", 0.0296, 0.1445, 0], ["Hg", "8i", 0.2414, 0.969, 0.2099], ["As", "4h", 0.0366, 0.7124, 0.5], ["O", "4h", 0.119, 0.8718, 0.5], ["O", "4h", 0.1722, 0.5847, 0.5], ["O", "8i", 0.0617, 0.3029, 0.2706]], "relaxed_in": "r²SCAN", "starting_structure": "a measured one from the Crystallography Open Database"}, "ground_state": {"method": "r²SCAN", "program": "dft", "energy_above_hull_meV_per_atom": 0, "magnetic_order": "none"}, "run_times": {"this_property": ["r²SCAN single point with band energies, 6 runs (32 atoms, 24 k-points): from 17 s (bands at 30 k-points) to 62 s (bands at 320 k-points) on 16 vCPUs (AMD EPYC), summing to 4.7 min.", "BoltzTraP2, band interpolation and Boltzmann transport (32 atoms, 3 bands, 424 irreducible k-points): 7 s on 4 vCPUs (Intel Xeon).", "Together these used 75 vCPU-minutes."]}}